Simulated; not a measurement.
{"formula": "Tl3Zn2F7", "space_group": "I4/mmm", "property": "spin–orbit splittings at the band edges", "method": {"name": "r²SCAN with spin–orbit coupling", "program": "dft", "known_error": "In our tests on 11 semiconductors with no atom heavier than tellurium, r²SCAN's split-off energies were typically 5% under the measured ones (in Carrier and Wei, arXiv:cond-mat/0403409), while its gaps are usually too narrow, and its spin splittings have had only one test against measurement (Sakano et al., arXiv:1205.3005)."}, "notes": ["The bands, and so the gap, were made self-consistent with spin–orbit coupling, with no atom moved.", "The crystal has an inversion, which with time reversal keeps every level twofold, so no band's spins are split.", "Coordinates of k are in the reciprocal axes of the conventional cell.", "The remaining notes are on the crystal's structure and ground state.", "Without spin–orbit coupling, the gap in r²SCAN of a halide of Tl or Pb is typically about 10% too narrow.", "With spin–orbit coupling a gap in r²SCAN is usually too narrow, so it needn't be nearer the real one than the gap without."], "caution": "Some of these results are doubtful; see the notes after them.", "structure": {"cell": {"a": 4.109, "c": 22.208}, "sites": [["Tl", "2a", 0, 0, 0], ["Tl", "4e", 0, 0, 0.186], ["Zn", "4e", 0, 0, 0.4071], ["F", "2b", 0, 0, 0.5], ["F", "4e", 0, 0, 0.3175], ["F", "8g", 0, 0.5, 0.0935]], "relaxed_in": "r²SCAN", "starting_structure": "a calculated one, made by putting other elements into a structure from the Materials Project or the Crystallography Open Database and relaxing it with the learned potential PET-OMat"}, "values": {"r²SCAN_gap_without_the_coupling_eV": 4.17, "r²SCAN_gap_with_the_coupling_eV": 3.96, "valence_top_at": "zone-boundary point k = (0.5, 0, 0.5)", "conduction_bottom_at": "near k = (0.46, 0, 1)", "valence_spin_splitting_meV": 0, "valence_spin_splitting_coefficient_α_eV_Å": 0, "conduction_spin_splitting_meV": 0, "conduction_spin_splitting_coefficient_α_eV_Å": 0}, "ground_state": {"method": "r²SCAN", "program": "dft", "energy_above_hull_meV_per_atom": 0, "magnetic_order": "none"}, "notes_on_the_results": {"notes": ["Without the coupling, the valence edge at the zone-boundary point k = (0.5, 0, 0.5) has three levels within 177 meV. With it, the second pair of levels there lies 134 meV lower than the first, and the third 172 meV lower. The closest fit to one threefold level has a split-off energy of under 1 meV. That doesn't count as a value, since the fit misses one of the levels by 3.2 meV.", "Without the coupling, the conduction edge isn't a threefold level that lies clear of the other bands, so it gets no split-off energy."]}, "run_times": {"this_property": ["r²SCAN+SOC single point with band energies (12 atoms, 49 k-points, with a search for the band edges over many further k-points): 9 s on 16 vCPUs (AMD EPYC)."]}}